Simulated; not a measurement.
{"formula": "MoTe2", "space_group": "P6_3/mmc", "property": "point defect", "of": {"defect": "W on Mo's site"}, "method": {"name": "r²SCAN+rVV10 supercell at one k-point, searched from several starting structures in PBEsol, corrected for its size, and set against HSE06's band edges, with the energies of the states that are stable or nearly so from a larger supercell of 114 atoms", "program": "VASP 6.6.1, with our DFT code for the band edges and the permittivity, and pydefect 0.10.1 for the correction", "known_error": "This sort of defect wasn't checked systematically, but donors' levels deeper than 0.1 eV were 0.4 eV from measured ones on average, and anion vacancies' 0.6 eV; formation energies were 0.5 eV off for Schottky and Frenkel pairs, nearly all in halides, and a like calculation of neutral oxygen vacancies was 0.8 eV off; those tests had no larger supercell."}, "notes": ["Charges from +2 to 0 were calculated, in a supercell of 54 atoms whose images lie 10.6 Å apart. There, at one mean-value k-point, away from Γ, VASP relaxed nine defect structures with PBEsol, and then, with r²SCAN+rVV10, the best at each charge that the defect held. A relaxation stops, often at its first step in the second functional, once it is predicted to gain under 4 meV more in the first or 8 meV in the second, and that gain is counted. One that runs out of steps may have up to 50 meV left. The size correction (after Kumagai and Oba) uses a static permittivity of 9 to 20 by axis.", "Only the nearest neighbours are listed, so longer bonds may be left out.", "The remaining notes are on the crystal's structure and ground state.", "Without spin–orbit coupling, a narrow gap in r²SCAN+rVV10 of a compound of Sb, Te, Hg or Tl can be too wide as well as too narrow."], "caution": "Some of these results are doubtful; see the notes after them.", "structure": {"cell": {"a": 3.542, "c": 14.18}, "sites": [["Mo", "2c", "1/3", "2/3", 0.25], ["Te", "4f", "1/3", "2/3", 0.6234]], "relaxed_in": "r²SCAN+rVV10", "starting_structure": "a measured one from the Crystallography Open Database"}, "values": {"host_band_gap_eV": 1.19, "stable_charges": [0], "further_charges_may_be_stable": true, "transition_levels": [], "formation_energy_with_fermi_level_at_valence_band_top_eV": {"0": 0.09}, "formation_energy_with_fermi_level_in_mid_gap_eV": 0.09, "growth_for_these_energies": {"favours_the_defect": "most", "chemical_potentials_from_elements_at_0_K_eV": {"W": -0.34, "Mo": -0.92}, "in_equilibrium_with": ["solid WTe₂ from the Materials Project"]}}, "ground_state": {"method": "r²SCAN+rVV10", "program": "our DFT code", "energy_above_hull_meV_per_atom": 0, "magnetic_order": "none"}, "notes_on_the_results": {"notes": ["Aligned by the mean electrostatic potential, HSE06's valence-band top lies 0.22 eV below r²SCAN+rVV10's, and its conduction-band bottom 0.11 eV above r²SCAN+rVV10's, whose gap is 0.86 eV with the supercell's settings. These values leave out spin–orbit coupling, which narrows the ground state's gap by 0.02 eV. Unless it is said below, a deep level stays put while those edges move, so its depth changes by that edge's shift.", "With r²SCAN+rVV10, VASP also relaxed the states that are stable or nearly so in a larger supercell, of 114 atoms whose images lie 15.4 Å apart, and corrected them likewise. That changed their energies by −0.01 eV at 0. The results include those changes, while the structures and any other state's energy are the first cell's. Counting from the valence-band top, the first cell alone gave no level in the gap.", "The defect is neutral at every Fermi level, with no level in the gap.", "At a charge of 0, it has 6 Te at 2.72 Å, where Mo had 6 Te at 2.72 Å.", "Where W has a partly filled d or f shell, its levels are less sure, since r²SCAN misplaces such a shell. No run was made at a negative charge, since the search stops where PBEsol shows no level of the defect's own for more electrons, so such a state isn't ruled out."]}, "run_times": {"this_property": ["Our DFT code, r²SCAN single point, 2 runs (6 atoms): 9 s (363 k-points) and 11 s (98 k-points) on 4 vCPUs.", "Our DFT code, r²SCAN single point with band energies, 3 runs (6 atoms): from 5 s (243 k-points, bands at 14 k-points) to 10 s (243 k-points, bands at 91 k-points) on 4 vCPUs, summing to 21 s.", "Our DFT code, HSE06 single point with band energies (6 atoms, 128 k-points, bands at 3 k-points): 39 s on 16 vCPUs (AMD EPYC).", "Our DFT code, HSE06 single point (6 atoms, 128 k-points): 21 s on 16 vCPUs (AMD EPYC).", "Our DFT code, r²SCAN DFPT Γ-point phonons, permittivity and Born charges with their ground state (6 atoms, 243 k-points, 243-point k-mesh for the density and further k-points of its own for the field's response): 24 s on 16 vCPUs (AMD EPYC).", "pydefect, finite-size charge corrections, 3 runs: 2 to 3 s each on 4 vCPUs, summing to 8 s.", "Its runs, timed or not, include those on the perfect crystal, and any on an element, but not those behind its hull of competing phases."]}}